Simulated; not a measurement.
{"formula": "As2Te3", "space_group": "C2/m", "property": "relaxed structure and formation energy", "method": {"name": "r²SCAN+rVV10", "program": "dft", "known_error": "On crystals of molecules or chains in our tests, it missed measured formation enthalpies by 0.07 eV per atom and volumes by 3% on average. Its competing phases and elements may have used one too. Put on one zero, their energies agreed within 0.13 meV per atom in nine of ten, but about one magnetic run in fifty ended in another state."}, "notes": ["The values with spin–orbit coupling rest on a further run, with no atom moved. All the others leave it out.", "The hull is built from a list of measured and predicted phases of these elements, in the same method. Most of those were relaxed by a learned potential and then loosely by DFT, which in a few left the potential's cell as it was.", "A label such as As1 counts that element's sites, in the structure's order.", "The formation energy is relative to grey As and trigonal Te.", "Without spin–orbit coupling, a narrow gap in r²SCAN+rVV10 of a compound of Sb, Te, Hg or Tl can be too wide as well as too narrow.", "With spin–orbit coupling a gap in r²SCAN+rVV10 is usually too narrow, so it needn't be nearer the real one than the gap without."], "caution": "Some of these results are doubtful; see the notes after them.", "values": {"formation_energy_eV_per_atom": -0.007, "energy_above_hull_meV_per_atom": 0, "cohesive_energy_eV_per_atom": 2.73, "band_gap_eV": 0.53, "gap_is_direct": false, "least_direct_gap_eV": 0.64, "density_g_per_cm3": 6.04, "volume_Å3_per_atom": 29.29, "magnetic_order": "none", "formation_energy_with_spin_orbit_eV_per_atom": -0.003, "band_gap_with_spin_orbit_eV": 0.39, "least_direct_gap_with_spin_orbit_eV": 0.45, "dimensions_of_bonding": 1, "is_polar": false, "nearest_neighbours_Å": {"As–Te": 2.64}, "neighbours": {"As1": "3 Te (1 at 2.64 and 2 at 2.73 Å)", "As2": "6 Te at 2.75 to 2.99 Å", "Te1": "3 As (1 at 2.75 and 2 at 2.82 Å)", "Te2": "3 As (1 at 2.64 and 2 at 2.94 Å)", "Te3": "3 As (2 at 2.73 and 1 at 2.99 Å)"}, "lowest_mixture_of_other_formulas": [{"formula": "Te", "share_of_atoms": 0.6}, {"formula": "As", "share_of_atoms": 0.4}], "energy_above_that_mixture_meV_per_atom": -7}, "measured": ["Measured at 300 K: a = 14.337 Å, b = 4.015 Å, c = 9.887 Å and β = 95.06° (Morin et al., Inorganic Chemistry 54, 9936, 2015; COD 9017478). The relaxed volume is 3.3% larger. In the measured cell, the relaxed fractional coordinates put every atom within 0.09 Å of its measured place.", "The measured band gap is 0.43 eV, at an unstated temperature, taken here to be of the form with space group C2/m (quoted by Vaney et al., RSC Advances, 2016).", "The measured bulk modulus is 24 ± 3 GPa (quoted by Cuenca-Gotor et al., arXiv:1907.11227, 2019).", "The measured Debye temperature is 179 K, from the low-temperature heat capacity, on a polycrystal (Vaney et al., Journal of Materials Chemistry C, 2016).", "The measured melting point is 648 K (quoted by Seko et al., arXiv:1310.1546, 2013).", "A measured gap includes the effects of vibrations and of spin–orbit coupling, which usually narrow it, and an optical one is lower again by the exciton's binding. Where the gap is indirect, a value that isn't said to be direct or indirect may be the lowest direct gap.", "Measured: band gap 0.46 eV (alpha, monoclinic).", "Measured: band gap 1.0 eV (298 K).", "Measured: band gap 1.0 eV (monoclinic, 0 K).", "Measured: cohesive energy 2.64 eV per atom (heats of formation).", "Measured: density 6.25 g/cm³ (monoclinic).", "Measured: density 6 g/cm³ (monoclinic, single crystal, 293 K).", "Measured: formation enthalpy -9 kcal/mol, or -0.0781 eV/atom (298 K).", "Measured: formation enthalpy -9 kcal/mol (298 K).", "Measured: volume 28.25 Å³/atom (diffraction).", "Measured: volume 28.45 Å³/atom (diffraction)."], "structure": {"cell": {"a": 14.624, "b": 4.022, "c": 9.994, "beta": 94.77}, "sites": [["As", "4i", 0.1179, 0, 0.4386], ["As", "4i", 0.295, 0, 0.8586], ["Te", "4i", 0.1284, 0, 0.9681], ["Te", "4i", 0.2787, 0, 0.336], ["Te", "4i", 0.465, 0, 0.712]], "relaxed_in": "r²SCAN+rVV10", "before_relaxation": {"source": "a measured one from the Crystallography Open Database", "space_group": "C2/m", "cell": {"a": 14.337, "b": 4.015, "c": 9.887, "beta": 95.06}, "sites": [["As", "4i", 0.1129, 0, 0.4404], ["As", "4i", 0.299, 0, 0.8592], ["Te", "4i", 0.1253, 0, 0.9637], ["Te", "4i", 0.278, 0, 0.3406], ["Te", "4i", 0.4711, 0, 0.7116]]}}, "notes_on_the_results": {"notes": ["DFT reaches this structure both by itself and after a learned potential has taken the relaxation's first steps. No distortion of lower symmetry was looked for, except any that an order of spins or orbitals brings, so the crystal may be unstable against one.", "With a gap as narrow as this crystal's, r²SCAN+rVV10 can put the wrong valley lowest, as it does in Ge.", "Through its 3 As, Te1 shares edges with 3 Te, and corners with 9 Te (Te–As–Te 89 to 176°). Through its 3 As, Te2 shares edges with 3 Te, and corners with 6 Te (Te–As–Te 86 to 176°). Through its 3 As, Te3 shares edges with 2 Te, and corners with 5 Te (Te–As–Te 90 to 174°).", "The strongest bonds, judged by their lengths, form chains, and the shortest contact between those is As–Te at 3.29 Å.", "Another structure of this formula, one from the Materials Project in space group R-3m, whose strongest bonds, judged by their lengths, form layers, lies 17 meV per atom above the crystal.", "No moments survive from a start with parallel spins.", "The band gap is indirect, from a point near k = (1, 0.19, 0) to the zone-boundary point k = (1, 0, −0.5). The least direct gap lies at a point near k = (0.03, 0, 0.31). Here k is in the reciprocal axes of the conventional cell."]}, "run_times": {"relaxation_and_ground_state": ["r²SCAN+rVV10 single point, 3 runs (10 atoms): from 8 s (36 k-points, spin-polarised) to 34 s (40 k-points, spin-polarised) on 4 vCPUs, summing to 59 s.", "r²SCAN+rVV10 relaxation, 2 runs (10 atoms): 13 s (120 k-points, 6 steps) and 37 s (81 k-points, 10 steps) on 16 vCPUs (AMD EPYC).", "r²SCAN+rVV10 relaxation (10 atoms, 40 k-points, 7 steps): 20 s on 4 vCPUs (Intel Xeon Gold 6455B).", "r²SCAN+rVV10 single point with band energies, 4 runs (10 atoms, 96 k-points): from 14 s (bands at 26 k-points) to 33 s (bands at 70 k-points) on 4 vCPUs, summing to 92 s.", "r²SCAN+rVV10+SOC single point with band energies, 2 runs (10 atoms, 48 k-points): 3 s (bands at 14 k-points) and 4 s (with a search for the band edges over many further k-points) on one H100 GPU.", "Together these used 25 vCPU-minutes and 7 s of an H100."]}}